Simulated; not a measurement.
{"capacitor": "A film of polar (Pca2₁) HfO₂ (001), 8 cation planes thick, at the polar bulk's lattice, between N-ended NbN(111) electrodes", "model": "It's a periodic stack at 0 K, which starts as one domain with abrupt, coherent interfaces, though the search may move their outermost anions. One slab of the electrode joins the film's top to the next image's bottom, which shorts the capacitor. The cell's area is 78.5 Å², each plane has 6 of the film's cations, and the electrodes are strained onto it. Unless a change is named, the film starts stoichiometric, with each face ending in half of a plane of O, one for each outermost cation. Polarisation is counted from the cubic fluorite's, with every O kept between its two planes of cations.", "method": "Plane-wave PAW DFT in VASP 6.6.1 at 520 eV, with 2 irreducible k-points, Gaussian smearing of 0.15 eV and no spin. For each face the learned potential PET-MAD proposed structures, from a basin-hopping search of the registry and the outermost atoms' places, at one orientation of the electrode. Where it found several low ones, they were ranked by three DFT steps each, in a film of 6 cation planes whose middle was held as in the bulk. The whole stack's atoms and its third cell vector were then relaxed in r²SCAN+rVV10, with PET-MAD proposing the steps. Every other method is a single point on that structure. A barrier is the distance from the Fermi level to the film's band edge, extrapolated to its outermost cations along the straight line of the electrostatic potential at its middle's atoms, whose slope is the field. In a polar (001) fluorite that line is fitted with a tail from each face, which falls to 31% a plane, so its field is the one that the middle would have without the faces' distortions. r²SCAN+rVV10's edges are those of a crystal that repeats the film's middle, on a Γ-centred mesh and without spin–orbit coupling. Each other method's edges are those, moved by its difference from r²SCAN+rVV10 in the bulk. r²SCAN+rVV10, PBEsol, LDA and RPBE, whose gaps are too small, are each self-consistent in the whole stack, as is TASK, whose gap is wider. The values with HSE06's edges keep r²SCAN+rVV10's potential and Fermi level in the stack. The polarisation is the Berry phase of the crystal that repeats the middle, and the displacement field adds the electrons' response to the film's field, by PBEsol's optical permittivity. A layer's offset is null where it lacks a fifth or more of the bulk's anions. A contact is a pair within 1.2 times the sum of its covalent radii, and isn't a bond where anions lie between two metals.", "known_errors": "These ideal interfaces miss our marks against measured ones, which are rough, oxidised and full of defects. Our 52 barriers with HSE06's edges are a mean of 0.6 eV (28%) off, counting three that we couldn't calculate as wholly wrong, and their changes between electrodes 0.47 eV (94%), with 71% of signs right. In GaN the Fermi level always came out too near the valence band, by up to 1.2 eV. In our own tests, HSE06 in the whole stack differed from its edges alone by a mean of 0.15 eV, and by up to 0.7 (25%). An electrode twice as thick moved two stacks' barriers by up to 0.07 eV (3%), and Quantum ESPRESSO matched VASP's PBEsol barriers to a mean of 0.01 eV (under 1%). The barriers' changes on switching also miss our mark. Eight are a mean of 0.7 eV (130%) from measured ones, which is worse than guessing no change. SrRuO₃'s screening length on BaTiO₃ is 2.1 and 3.4 times two measured ones. An electrode twice as thick moved two stacks' changes by 0.05 eV (14 and 10%). Faces of nearly the same energy can have very different barriers, and the search can miss a lower one. Between HfO₂, Hf₀.₅Zr₀.₅O₂ and ZrO₂ on one electrode, beyond the usual shift between those films, 30% of the barriers differed by over 0.25 eV (14% of their mean), and the worst by 2.5 eV, which can reverse the change on switching. So such a difference may come from the face that was found, and not from the film or electrode.", "numerical_checks": "The relaxation took 11 DFT points, and left a largest force of 0.022 eV/Å. With the faces' tails fitted, r²SCAN+rVV10's voltage across the film, as the top's barrier less the bottom's, is 1.46 V, where a plain line gives 1.03. A single point with spin ended with no moment over 0.05 µB. A finer k-mesh moves PBEsol's barriers by up to 0.032 eV (0.7% of its gap), and the voltage across the film from 1.342 to 1.349 V (by 0%).", "the_film's_bulk": {"lattice": "stress-free", "atoms_in_its_cell": 12, "that_cell's_r²SCAN+rVV10_edges_A": [5.221, 5.012, 5.035], "angles_deg": [90.0, 90.0, 90.0], "gaps_eV": {"r²SCAN+rVV10": 4.95, "PBEsol": 4.36, "LDA": 4.28, "RPBE": 4.54, "TASK": 5.82, "HSE06": 6.12}, "the_polar_phase's_r²SCAN+rVV10_polarisation_across_the_film_uC_per_cm2": 54.8, "its_PBEsol_optical_permittivity": 5.0}, "the_electrodes": {"crystal": "rock-salt NbN", "face": "N-ended NbN(111)", "r²SCAN+rVV10_bulk_a_b_c_A": [4.403, 4.403, 4.403], "principal_strains_to_fit_the_film_percent": [-3.2, -3.4], "atomic_planes": 7, "atoms_in_its_first_plane": {"N": 10}}, "on_switching": {"about": "The downward state is the upward one inverted. Each polarity has its own lowest interfaces, so these include any change in their bonding or registry, which a real electrode may not follow. The effective screening length is ε₀ times the barrier's change over the displacement field's, and is negative where that bonding outweighs the imperfect screening.", "either_electrode": {"electron_barrier_with_the_polarisation_pointing_away_less_towards_it_eV": {"r²SCAN+rVV10": -1.46, "PBEsol": -1.34, "LDA": -1.32, "RPBE": -1.38, "TASK": -1.59, "the_methods_agree_in_sign": "yes", "PBEsol_on_a_finer_k-mesh": -1.35}, "r²SCAN+rVV10_effective_screening_length_A": -0.093}}, "polarised_upwards": {"outcome": "It stays polar, with 119% of the bulk's polarisation across its middle.", "between_the_outermost_cation_planes_A": 17.38, "barriers_at_the_bottom_and_top_eV": {"HSE06's edges on r²SCAN+rVV10's line-up": {"for_electrons": [3.34, 4.79], "for_holes": [2.9, 1.45]}, "r²SCAN+rVV10": {"for_electrons": [2.92, 4.37], "for_holes": [2.16, 0.7]}, "PBEsol": {"for_electrons": [2.64, 3.98], "for_holes": [1.85, 0.51]}, "LDA": {"for_electrons": [2.54, 3.86], "for_holes": [1.86, 0.54]}, "RPBE": {"for_electrons": [2.74, 4.11], "for_holes": [1.93, 0.56]}, "TASK": {"for_electrons": [3.48, 5.07], "for_holes": [2.47, 0.88]}, "PBEsol_on_a_finer_k-mesh": {"for_electrons": [2.6, 3.95], "for_holes": [1.88, 0.54]}}, "upward_field_in_the_film_MV_per_cm": {"r²SCAN+rVV10": 8.4, "PBEsol": 7.7, "LDA": 7.6, "RPBE": 7.9, "TASK": 9.2}, "r²SCAN+rVV10_in_the_middle": {"upward_polarisation_of_its_structure_at_no_field_uC_per_cm2": 65.4, "upward_displacement_field_uC_per_cm2": 69.1, "strain_across_the_film_percent": -0.6}, "r²SCAN+rVV10_cation_planes_from_the_bottom": {"height_A": [0.0, 2.54, 5.07, 7.58, 10.08, 12.58, 15.03, 17.38], "cations'_offset_above_their_layer's_anions_A": [null, 0.31, 0.33, 0.34, 0.34, 0.36, 0.37, null], "that_offset_in_the_bulk_A": [0.29, 0.29, 0.29, 0.29, 0.29, 0.29, 0.29, 0.29], "states_at_the_Fermi_level_per_eV_and_cation": [0.0016, 0.0001, 8.3e-06, 1.2e-06, 7.3e-06, 7.2e-05, 0.0007, 0.014], "nearest_phase_of_each_pair_of_neighbouring_layers": ["polar upwards", "polar upwards", "polar upwards", "polar upwards", "polar upwards", "polar upwards", "polar upwards, but distorted"], "cations'_mean_Bader_charge_e": [2.62, 2.65, 2.65, 2.65, 2.65, 2.66, 2.65, 2.58]}, "r²SCAN+rVV10_interfaces": {"bottom": {"outermost_cations_to_the_electrode's_first_plane_A": 3.33, "that_plane's_buckling_A": 2.47, "outermost_non-metals'_heights_beyond_those_cations_A": {"O": [1.31, 1.31, 1.32, 1.35, 1.48, 1.49]}, "contacts_from_the_film_to_the_electrode": [{"pair": "O–Nb", "per_nm2": 12.7, "shortest_and_mean_A": [1.93, 2.14]}, {"pair": "Hf–N", "per_nm2": 5.1, "shortest_and_mean_A": [2.19, 2.23]}, {"pair": "Hf–Nb", "per_nm2": 20.4, "shortest_and_mean_A": [3.29, 3.66]}], "the_film_is_reconstructed_here": "Its atoms under the outermost cations lie up to 0.6 Å from the bulk's sites.", "Bader_charge_of_the_electrode's_nearer_half_e_per_nm2": 2.09, "outermost_non-metals'_mean_Bader_charges_e": {"O": -1.31}, "search": "Of 192 structures relaxed on PET-MAD, no other was distinct and low enough to try in DFT."}, "top": {"outermost_cations_to_the_electrode's_first_plane_A": 2.05, "that_plane's_buckling_A": 0.28, "outermost_non-metals'_heights_beyond_those_cations_A": {"O": [-0.15, -0.15, -0.13, -0.07, 0.27, 0.38]}, "contacts_from_the_film_to_the_electrode": [{"pair": "O–Nb", "per_nm2": 2.5, "shortest_and_mean_A": [2.03, 2.03]}, {"pair": "Hf–N", "per_nm2": 15.3, "shortest_and_mean_A": [2.28, 2.53]}, {"pair": "Hf–Nb", "per_nm2": 19.1, "shortest_and_mean_A": [3.06, 3.48]}], "the_film_is_reconstructed_here": "Its atoms under the outermost cations lie up to 0.6 Å from the bulk's sites.", "Bader_charge_of_the_electrode's_nearer_half_e_per_nm2": -2.88, "outermost_non-metals'_mean_Bader_charges_e": {"O": -1.25}, "search": "PET-MAD relaxed 192 structures, and DFT tried 4. In J/m² over the chosen one they had 0.08, 0.00, 0.17, 0.12 in r²SCAN+rVV10, roughly, and -0.03, 0.00, 0.00, 0.02 on PET-MAD."}}, "r²SCAN+rVV10_structure": {"formula": "O96Hf48N40Nb30", "cell_A": [[5.221, 0.0, 0.0], [0.0, 15.035, 0.0], [-0.829, 6.041, 30.756]], "only_these_atoms_are_printed": "those from 0.7 Å inside the outermost cations' planes to 3.7 Å outside", "atoms_x_y_z_A": "Nb 0.15 7.63 -2.71; Nb 2.66 0.06 -2.67; Nb 0.15 2.40 -2.56; Nb 2.85 9.90 -2.55; O 1.15 0.68 -1.49; O 3.82 1.75 -1.48; N 3.65 11.12 -1.42; N 0.97 3.58 -1.40; O 1.30 9.15 -1.35; O 3.89 8.33 -1.32; O 0.95 6.50 -1.31; O 3.51 14.02 -1.31; Hf 4.98 9.93 -0.04; Hf 2.36 7.60 -0.02; Hf 2.39 2.48 -0.01; Hf 4.99 0.04 0.01; Hf 0.11 5.02 0.03; Hf 2.71 12.48 0.03; O 3.52 5.97 0.41; O 0.91 11.54 0.45; O 2.08 11.95 17.22; O 2.12 1.88 17.23; O 4.73 0.65 17.25; O 4.68 5.61 17.30; Hf 0.05 7.47 17.31; Hf 2.63 10.08 17.34; Hf 2.82 0.06 17.35; Hf 0.21 2.47 17.36; Hf 0.23 12.69 17.44; Hf 2.85 4.84 17.45; O 4.58 10.78 17.64; O 1.93 6.67 17.76; N 3.60 3.50 19.29; N 0.96 13.88 19.30; N 0.70 8.18 19.37; N 1.21 10.97 19.39; N 3.35 9.25 19.40; N 3.67 12.46 19.44; N 1.02 4.84 19.48; N 0.86 1.97 19.49; N 3.41 0.39 19.52; N 3.68 6.37 19.56; Nb 4.55 10.80 19.67; Nb 1.80 6.58 19.79; Nb 1.98 3.34 20.42; Nb 1.60 0.30 20.49; Nb 4.38 13.99 20.62; Nb 1.98 12.44 20.64; Nb 4.39 1.86 20.65; Nb 4.51 4.89 20.68; Nb 4.39 7.90 20.71; Nb 1.81 9.55 20.71"}}, "notes_on_the_results": {"doubts": ["In this stack, the bottom electrode's planes 1 and 2, counted from the film, rearranged, with atoms up to 1.4 Å (rms) from its crystal's sites."]}, "run_times": ["r²SCAN+rVV10 relaxation of the film's bulk crystal in VASP (12 atoms): 678 s on 32 vCPUs (AMD EPYC).", "r²SCAN+rVV10, PBEsol, LDA, RPBE, TASK band edges of the film's bulk crystal in VASP (12 atoms): 100 s on 32 vCPUs (AMD EPYC).", "HSE06 band edges of the film's bulk crystal in VASP (12 atoms): 1,671 s on 32 vCPUs (AMD EPYC).", "r²SCAN+rVV10 Berry phases and PBEsol optical permittivity of the film's bulk crystal in VASP (12 atoms): 1,045 s on 32 vCPUs (AMD EPYC).", "r²SCAN+rVV10 relaxation of an electrode's bulk crystal in VASP (8 atoms): 891 s on 16 vCPUs (AMD EPYC).", "search for an interface's structure with the learned potential PET-MAD, 2 runs (142 atoms): 560 to 666 s each on 32 vCPUs (AMD EPYC, Intel Xeon).", "first relaxation of a capacitor with the learned potential PET-MAD, 5 runs (178 to 214 atoms): 16 to 37 s each on 8 vCPUs (AMD EPYC, Intel Xeon).", "r²SCAN+rVV10 relaxation of a capacitor in VASP, with steps from PET-MAD, 5 runs (178 to 214 atoms): 1,890 to 12,723 s each on 32 vCPUs (AMD EPYC, Intel Xeon).", "r²SCAN+rVV10 single point of a capacitor in VASP, with Bader charges by critic2 (214 atoms): 2,111 s on 32 vCPUs (Intel Xeon).", "PBEsol, LDA, RPBE single points of a capacitor in VASP (214 atoms): 3,313 s on 32 vCPUs (AMD EPYC).", "PBEsol single point of a capacitor in VASP (214 atoms): 4,454 s on 32 vCPUs (AMD EPYC).", "r²SCAN+rVV10 single point of a capacitor with spin in VASP (214 atoms): 5,317 s on 32 vCPUs (AMD EPYC).", "TASK single point of a capacitor in VASP (214 atoms): 2,890 s on 32 vCPUs (Intel Xeon).", "r²SCAN+rVV10 band edges and Berry phase of a crystal that repeats the film's middle in VASP (12 atoms): 68 s on 32 vCPUs (Intel Xeon)."]}